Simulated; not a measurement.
{"formula": "Mg2C3", "space_group": "C2/m", "property": "shifts of the vibrations at Γ with pressure", "method": {"name": "harmonic modes at Γ, from force constants by perturbation theory in r²SCAN, in cells with 2% less and more volume, with the shape and atoms relaxed", "program": "The DFT code, with our own scripts for the modes and their slopes", "known_error": "In our tests on 14 insulators without moments, half of 62 measured slopes, all under 10 cm⁻¹ per GPa, were met within 0.4, and nine in ten within 1.1."}, "notes": ["A Grüneisen parameter is −d ln ν/d ln V, and a slope is that times the frequency over the bulk modulus, both at zero pressure and 0 K.", "Polar modes are taken at their transverse frequencies.", "In our tests, two codes' Grüneisen parameters differed by up to 0.15 for lines above 170 cm⁻¹, and mostly by up to 0.4 for those from 90 to 150, and none under 90 was compared.", "The cell's angles change too, so the axes' changes needn't add up to the volume's.", "The remaining notes are on the crystal's structure and ground state.", "The gap in r²SCAN is typically 20 to 30% too narrow, by our tests."], "caution": "The crystal's structure or ground state is in some doubt; see the notes after the results.", "values": {"highest_mode_slope_cm-1_per_GPa": 6.8, "highest_mode_gruneisen_parameter": 0.44, "least_gruneisen_parameter_of_modes_from_50_cm-1": 0.17, "modes": [{"frequency_cm-1": 232, "symmetry": "Bg", "allowed_in": "Raman", "gruneisen_parameter": 0.97, "slope_cm-1_per_GPa": 2.0, "kinetic_energy_and_motion": "Mg 92%"}, {"frequency_cm-1": 257, "symmetry": "Ag", "allowed_in": "Raman", "gruneisen_parameter": 1.47, "slope_cm-1_per_GPa": 3.3, "kinetic_energy_and_motion": "Mg 96%"}, {"frequency_cm-1": 293, "symmetry": "Au", "allowed_in": "infrared", "gruneisen_parameter": 2.7, "slope_cm-1_per_GPa": 7.0, "kinetic_energy_and_motion": "C 58%, Mg 42%; shifts C₃ groups"}, {"frequency_cm-1": 306, "symmetry": "Bu", "allowed_in": "infrared", "gruneisen_parameter": 2.23, "slope_cm-1_per_GPa": 6.0, "kinetic_energy_and_motion": "C 58%, Mg 42%; shifts C₃ groups"}, {"frequency_cm-1": 318, "symmetry": "Ag", "allowed_in": "Raman", "gruneisen_parameter": 1.99, "slope_cm-1_per_GPa": 5.6, "kinetic_energy_and_motion": "Mg 66%, C 34%"}, {"frequency_cm-1": 332, "symmetry": "Bu", "allowed_in": "infrared", "gruneisen_parameter": 1.48, "slope_cm-1_per_GPa": 4.3, "kinetic_energy_and_motion": "C 59%, Mg 41%; shifts C₃ groups"}, {"frequency_cm-1": 383, "symmetry": "Ag", "allowed_in": "Raman", "gruneisen_parameter": 0.87, "slope_cm-1_per_GPa": 2.9, "kinetic_energy_and_motion": "C 62%, Mg 38%; turns C₃ groups"}, {"frequency_cm-1": 400, "symmetry": "Bg", "allowed_in": "Raman", "gruneisen_parameter": 2.36, "slope_cm-1_per_GPa": 8.3, "kinetic_energy_and_motion": "C 92%; turns C₃ groups"}, {"frequency_cm-1": 591, "symmetry": "Au", "allowed_in": "infrared", "gruneisen_parameter": 0.17, "slope_cm-1_per_GPa": 0.9, "kinetic_energy_and_motion": "C 99%; bends C₃ groups"}, {"frequency_cm-1": 660, "symmetry": "Bu", "allowed_in": "infrared", "gruneisen_parameter": 0.61, "slope_cm-1_per_GPa": 3.6, "kinetic_energy_and_motion": "C 98%; bends C₃ groups"}, {"frequency_cm-1": 1218, "symmetry": "Ag", "allowed_in": "Raman", "gruneisen_parameter": 0.39, "slope_cm-1_per_GPa": 4.2, "kinetic_energy_and_motion": "C 100%; stretches C–C symmetrically"}, {"frequency_cm-1": 1730, "symmetry": "Bu", "allowed_in": "infrared", "gruneisen_parameter": 0.44, "slope_cm-1_per_GPa": 6.8, "kinetic_energy_and_motion": "C 100%; stretches C–C antisymmetrically"}], "bulk_modulus_GPa": 113, "percent_change_of_axes_for_1_percent_of_volume": {"a": 0.27, "b": 0.38, "c": 0.4}}, "measured": ["Measured: bulk modulus 103 GPa (β, monoclinic)."], "structure": {"cell": {"a": 4.773, "b": 4.678, "c": 5.012, "beta": 104.31}, "sites": [["Mg", "4i", 0.3083, 0, 0.6984], ["C", "2a", 0, 0, 0], ["C", "4i", 0.1957, 0, 0.2386]], "relaxed_in": "r²SCAN", "starting_structure": "a calculated one from the Materials Cloud three-dimensional crystals database, as copied in the data set Massive Atomic Diversity"}, "ground_state": {"method": "r²SCAN", "program": "dft", "energy_above_hull_meV_per_atom": 112, "magnetic_order": "none"}, "notes_on_the_results": {"notes": ["A separate calculation of its harmonic spectrum, by frozen waves, found no imaginary mode at its own wavevectors.", "The remaining notes are on the crystal's structure and ground state.", "Another structure of this formula, one from the Materials Project in space group Pnnm, lies 53 meV per atom below the crystal."]}, "run_times": {"this_property": ["r²SCAN relaxation in a fixed cell, 9 runs (5 atoms, 720 k-points): from 6 s (1 step) to 10 s (4 steps) on 16 vCPUs (AMD EPYC), summing to 69 s.", "r²SCAN DFPT Γ-point phonons with their ground state, 3 runs (5 atoms, 288 k-points): 9 to 11 s each on 16 vCPUs (AMD EPYC), summing to 30 s.", "Together these used 26 vCPU-minutes."]}}